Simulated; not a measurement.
{"formula": "MgZn3Se4", "space_group": "P-43m", "property": "point defect", "of": {"defect": "Li on Mg's site"}, "method": {"name": "DD-RSH-CAM supercell at one k-point, with the atoms relaxed from where r²SCAN left them after a search in PBEsol, and corrected for its size, with r²SCAN's changes of energy in a larger supercell of 96 atoms", "program": "VASP 6.6.1, with our DFT code for the band gap and the permittivities, and pydefect 0.10.1 for the correction", "known_error": "Four deep acceptors' levels were 0.4 to 1.2 eV deeper than measured; those tests had no larger supercell and no relaxation in the hybrid."}, "notes": ["This Li has no valence electron left to give once the defect's charge is −1, so at +1 the further holes are on the host's atoms, some of which may have formed a new bond. Only the nearest neighbours are listed, so longer bonds may be left out.", "The remaining notes are on the crystal's structure and ground state.", "The gap in r²SCAN is typically 20 to 30% too narrow, by our tests."], "caution": "Some of these results are doubtful; see the notes after them.", "structure": {"cell": {"a": 5.738}, "sites": [["Mg", "1a", 0, 0, 0], ["Zn", "3c", 0, 0.5, 0.5], ["Se", "4e", 0.2562, 0.2562, 0.2562]], "relaxed_in": "r²SCAN", "starting_structure": "an ordered model of a disordered alloy, made by putting other elements into a structure from the Materials Project or the Crystallography Open Database and relaxing it with the learned potential PET-OMat"}, "values": {"host_band_gap_eV": 3.34, "stable_charges": [1, -1], "further_charges_may_be_stable": true, "transition_levels": [{"charges": "+1/-1", "above_valence_band_eV": 0.65, "below_conduction_band_eV": 2.69}]}, "ground_state": {"method": "r²SCAN", "program": "our DFT code", "energy_above_hull_meV_per_atom": 14, "magnetic_order": "none"}, "notes_on_the_results": {"notes": ["Charges from +3 to −1 were calculated, in a supercell of 48 atoms whose images lie 9.9 Å apart. There, at one mean-value k-point, away from Γ, VASP relaxed 13 defect structures with PBEsol, and then, with r²SCAN, the best at each charge that the defect held. A relaxation stops, often at its first step in the second functional, once it is predicted to gain under 4 meV more in the first or 8 meV in the second, and that gain is counted. One that runs out of steps may have up to 50 meV left. The size correction (after Kumagai and Oba) uses a static permittivity of 8.8.", "VASP then relaxed the perfect cell and five of the defect's structures in DD-RSH-CAM, on the same lattice. The perfect cell's atoms moved by up to 0.03 Å, which gained 0.07 eV, and the defect's structures were given the same moves beforehand. The valence-band top is the perfect cell's highest level, moved by r²SCAN's step from its k-point to the true top. The gap of 3.34 eV is DD-RSH-CAM's by our DFT code on r²SCAN's structure, less the 0.01 eV by which relaxing narrowed it at the cell's k-point. DD-RSH-CAM's share of exact exchange falls from 100% at short range to 17% at long range, which is the inverse of the crystal's electronic permittivity, and is half way between at 0.4 Å.", "With r²SCAN, VASP also relaxed the states that are stable or nearly so in a larger supercell, of 96 atoms whose images lie 14.1 Å apart, and corrected them likewise. That changed their energies by −0.05 eV at +1, −0.04 eV at 0 and −0.01 eV at −1. DD-RSH-CAM wasn't run in that cell, and its energies at those charges are given the same changes.", "As the Fermi level rises through the gap, the defect's charge goes from +1 to −1. (+1/−1) lies 0.65 eV above the valence-band top and 2.69 eV below the conduction-band bottom. It takes more than one electron at once (negative U), and there the charge 0 lies 0.16 eV higher.", "Counting from the valence-band top, the study from r²SCAN's energies, in HSE06's gap of 2.6 eV, has (0/−1) at 0.43 eV. That puts (0/−1) 2.20 eV below HSE06's conduction-band bottom. That study's energy at a charge of 0 isn't plain r²SCAN's, whose self-interaction tends to spread a carrier. The trapped hole's energy is taken from its orbital, as calculated in the same structure without that carrier.", "At a charge of −1, it has 4 Se at 2.47 Å, where Mg had 4 Se at 2.53 Å. At a charge of +1, it has 4 Se at 2.35 to 2.49 Å, where Mg had 4 Se at 2.53 Å, and lies 0.5 Å off the site, and 2 Se atoms have moved 0.9 Å off their sites.", "The defect's own relaxation in DD-RSH-CAM gained 0.09 eV at +1, 0.09 eV at 0 and 0.04 eV at −1. With self-interaction taken out, the study in r²SCAN traps a hole 0.43 eV from the valence-band top, at a charge of 0. Methods can differ by half an eV or more on such a carrier, even on one structure.", "The following capture's numbers are only for information, and aren't settled, since one of its two states isn't counted as stable. At a charge of 0 the defect can capture an electron from the conduction-band bottom, which frees 2.85 eV. The atoms then move, by 4.9 amu^½ Å in mass-weighted distance, and give 0.64 eV to phonons, so the emission peaks at 2.21 eV. Of that relaxation, 0.13 eV is the correction for the cell's size, mostly for the ions' polarisation beyond it. The motion and its forces are only those within the cell. By the forces that set off that motion, the phonons' mean energy is 25 meV, and so the Huang–Rhys factor is 26. That makes the band 0.29 eV wide at half its height in the cold, and 0.44 eV at 300 K. The two states' parabolas cross 1.9 eV up, which is the classical barrier to capture without light. Any error in DD-RSH-CAM's gap passes into these energies. This capture is at the level (0/−1), 0.49 eV above the valence-band top and 2.85 eV below the conduction-band bottom. That isn't among the levels above, since the state at a charge of 0 misses being stable by 0.16 eV where it comes nearest. In that state, with one unpaired electron and 68% of the atoms' spin on one Se, it has 4 Se at 2.41 to 2.94 Å, where Mg had 4 Se at 2.53 Å.", "These further numbers aren't settled. A state at a charge of +2 isn't counted, since a carrier is held only weakly or loosely, and a distortion that wasn't calculated might trap it. If it is counted, then by DD-RSH-CAM's own states, at +2, +1, 0 and −1, the uncounted state at a charge of +2 misses being stable by 0.39 eV.", "No starting structure put a second hole into the first one's distortion, so a state with two may lie lower than any here, which would deepen its level or add one.", "Another form of this crystal is 2 meV per atom lower, so this one may be unstable to a distortion that this supercell can't hold."]}, "run_times": {"this_property": ["Our DFT code, r²SCAN DFPT permittivity and Born charges with their ground state (8 atoms, 5×5×5 k-mesh, further k-points of its own for the field's response): 28 s on 4 vCPUs (AMD EPYC).", "Our DFT code, RPA@r²SCAN dielectric matrix at one q-point with its ground state (8 atoms, 4 k-points, 788 empty bands, 150 eV screening cutoff): 9 s on 16 vCPUs (AMD EPYC).", "Our DFT code, DD-RSH-CAM single point (8 atoms, 54 k-points): 20 s on 16 vCPUs (AMD EPYC).", "Our DFT code, r²SCAN single point (8 atoms, 54 k-points): 3 s on 4 vCPUs (AMD EPYC 9R45).", "Our DFT code, HSE06 single point (8 atoms, 54 k-points): 18 s on 16 vCPUs (AMD EPYC).", "Our DFT code, r²SCAN single point with band energies (8 atoms, 5×5×5 k-mesh, bands at 4 k-points): 8 s on 4 vCPUs (AMD EPYC).", "Our DFT code, r²SCAN DFPT Γ-point phonons, permittivity and Born charges with their ground state (8 atoms, 5×5×5 k-mesh, further k-points of its own for the field's response): 76 s on 4 vCPUs (Intel Xeon 6975P-C).", "pydefect, finite-size charge corrections, 25 runs: 2 to 4 s each on 4 vCPUs, summing to 57 s.", "Its runs, timed or not, include those on the perfect crystal, and the semilocal search for the defect's structures."]}}